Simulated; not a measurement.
{"formula": "CuCl", "space_group": "F-43m", "property": "the optical frequencies, with the atoms that move in each", "method": {"name": "lattice dynamics at Γ, starting from the crystal as relaxed in HSE06", "program": "our DFT code", "run_in": "HSE06", "as_run": ["Our DFT code calculated the vibrations at Γ by perturbation theory in HSE06, for the relaxed crystal."], "in_general": "The harmonic frequencies at the zone centre of the primitive cell are calculated in the ground state's own method and magnetic order, for a metal or an insulator. They leave out the longitudinal shift, anharmonicity and the rest of the zone, so they can't show that a crystal is stable. Against 15 or more crystals' measurements, r²SCAN's and HSE06's highest frequency was typically 2 or 3% off, more if soft. Our DFT code gives the force constants, or VASP the forces on displaced atoms, from which our own scripts take them. The scripts impose the crystal's symmetry and the acoustic sum rule, and find the modes."}, "notes": ["Our DFT code calculated the vibrations at Γ by perturbation theory in HSE06, for the relaxed crystal."], "structure": {"cell": {"a": 5.447}, "sites": [["Cu", "4a", 0, 0, 0], ["Cl", "4c", 0.25, 0.25, 0.25]], "relaxed_in": "HSE06", "starting_structure": "a measured one from the Crystallography Open Database"}, "values": {"lowest_optical_vibration_at_Γ_in_cm⁻¹": 146, "highest_vibration_at_Γ_without_the_longitudinal_shift_in_cm⁻¹": 146}, "notes_on_the_results": {"notes": ["Optical vibrations at Γ in cm⁻¹: 146 (×3). Its kinetic energy is 64% Cl and 36% Cu. In a polar crystal these are the transverse frequencies.", "Each element's frequency in cm⁻¹, if one of its atoms moved in every primitive cell, all in step, with the other atoms held, as a root mean square over sites and directions: Cu 88 and Cl 117. That leaves out the forces between an atom and its own copies, the nearest 3.9 Å away, so an atom that moved alone could be far faster. The root mean square of all the frequencies at Γ, with the three acoustic ones as zero, is 103 cm⁻¹."]}, "run_times": {"this_calculation": ["Our DFT code, HSE06 DFPT Γ-point phonons with their ground state (2 atoms, 8×8×8 k-mesh): 97 s on 16 vCPUs (Intel Xeon)."]}}